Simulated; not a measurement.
{"formula": "KBiCu2F8", "space_group": "I422", "property": "relaxed structure and formation energy", "method": {"name": "r²SCAN", "program": "dft", "known_error": "On oxides and halides in our tests, it missed measured formation enthalpies by 0.07 eV per atom and volumes by 1% on average. Its competing phases and elements may have used any of our builds. Put on one zero, their energies agreed within 0.13 meV per atom in nine of ten, but about one magnetic run in fifty ended in another state."}, "notes": ["A learned potential took the relaxation's first steps, and DFT finished it. No distortion of lower symmetry was looked for, except any that an order of spins or orbitals brings, so the crystal may be unstable against one.", "The values with spin–orbit coupling rest on a further run, with no atom moved and the spins started along c. All the others leave it out. In our tests on four compounds of Pb, formation energies lay 0.12 eV per atom below measured enthalpies on average without the coupling, and 0.03 below with it.", "The hull is built from a list of measured and predicted phases of these elements, in the same method. Most of those were relaxed by a learned potential and then loosely by DFT, which in a few left the potential's cell as it was.", "In our tests the cohesive energies of 22 transition metals missed by 0.4 eV per atom on average, and a compound carries its elements' errors in proportion.", "Without spin–orbit coupling, which lowers free atoms of Tl, Pb, Bi and Po, the cohesive energy is too high.", "The formation energy is relative to bcc K, rhombohedral Bi, fcc Cu and F₂ molecules.", "Our list of phases has no other structure of this formula, so none was compared.", "Its gap is called direct or indirect in the zone of the magnetic cell, which is twice as large as the crystal's primitive cell and folds its bands.", "r²SCAN can choose the wrong magnetic order, or give one to a crystal that really has none."], "caution": "Some of these results are doubtful; see the notes after them.", "structure": {"cell": {"a": 5.702, "c": 10.46}, "sites": [["K", "2a", 0, 0, 0], ["Bi", "2b", 0, 0, 0.5], ["Cu", "4d", 0, 0.5, 0.25], ["F", "16k", 0.1483, 0.3112, 0.6255]], "relaxed_in": "r²SCAN", "before_relaxation": {"source": "a calculated one, made by putting other elements into a structure from the Materials Project or the Crystallography Open Database and relaxing it with the learned potential PET-OMat", "space_group": "I422", "cell": {"a": 5.809, "c": 10.535}, "sites": [["K", "2a", 0, 0, 0], ["Bi", "2b", 0, 0, 0.5], ["Cu", "4d", 0, 0.5, 0.25], ["F", "16k", 0.1457, 0.3103, 0.6244]]}}, "values": {"formation_energy_eV_per_atom": -2.312, "energy_above_hull_meV_per_atom": 15, "cohesive_energy_eV_per_atom": 3.81, "band_gap_eV": 2.25, "gap_is_direct": false, "least_direct_gap_eV": 2.36, "density_g_per_cm3": 5.15, "volume_Å3_per_atom": 14.17, "magnetic_order": "antiferromagnetic", "kind_of_order_is_decided_in_this_method": true, "net_moment_μB_per_formula_unit": 0.0, "formation_energy_with_spin_orbit_eV_per_atom": -2.26, "band_gap_with_spin_orbit_eV": 2.15, "dimensions_of_bonding": 3, "is_polar": false, "nearest_neighbours_Å": {"Cu–F": 1.89, "Bi–F": 2.36, "K–F": 2.63}, "neighbours": {"K": "8 F at 2.63 Å [KF₈ square antiprism]", "Bi": "8 F at 2.36 Å [BiF₈ square antiprism]", "Cu": "4 F at 1.89 Å [CuF₄ square]", "F": "1 Cu at 1.89 Å, 1 Bi at 2.36 Å and 1 K at 2.63 Å"}, "shortest_distances_of_other_pairs_Å": {"K–Cu": 3.87, "Bi–Cu": 3.87}, "lowest_mixture_of_other_formulas": [{"formula": "KBi4F13", "space_group": "I-4", "share_of_atoms": 0.375, "formation_energy_eV_per_atom": -2.687, "structure_is_by_analogy": true}, {"formula": "CuF2", "space_group": "P2_1/c", "share_of_atoms": 0.312, "formation_energy_eV_per_atom": -1.833, "structure_is_from": "the Materials Project"}, {"formula": "KCuF3", "space_group": "I4/mcm", "share_of_atoms": 0.312, "formation_energy_eV_per_atom": -2.39, "structure_is_from": "the Materials Project"}], "energy_above_that_mixture_meV_per_atom": 15}, "notes_on_the_results": {"notes": ["Through its 8 F, Bi shares corners with 8 Cu. Through its 4 F, Cu shares corners with 4 Bi. That count leaves out K.", "Without a U, the gap in r²SCAN of a compound with moments on an open d shell can be several times too narrow."]}, "run_times": {"relaxation_and_ground_state": ["The learned potential PET-MAD, first guess at the structure, which DFT may not use (12 atoms): 11 s on 4 vCPUs (AMD EPYC).", "r²SCAN single point, 11 runs: from 9 s (12 atoms, 32 k-points, spin-polarised, light settings) to 37 s (12 atoms, 256 k-points, spin-polarised) on 4 vCPUs (Intel Xeon), summing to 2.9 min.", "r²SCAN single point, 2 runs (24 atoms, spin-polarised): 10 s (32 k-points, light settings) and 29 s (128 k-points) on 16 vCPUs (Intel Xeon).", "r²SCAN relaxation (12 atoms, 75 k-points, spin-polarised, 5 steps): 18 s on 4 vCPUs (Intel Xeon).", "r²SCAN single point with band energies, 3 runs (24 atoms, spin-polarised): from 14 s (16 k-points, bands at 12 k-points) to 45 s (128 k-points, bands at 42 k-points) on 16 vCPUs (Intel Xeon), summing to 89 s.", "r²SCAN+SOC single point with band energies (24 atoms, 16 k-points, bands at 12 k-points): 43 s on 16 vCPUs (Intel Xeon).", "Together these used 59 vCPU-minutes."]}}